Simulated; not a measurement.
{"formula": "RbLaVS4", "space_group": "P-1", "property": "effective masses", "method": {"name": "r²SCAN+rVV10 without spin–orbit coupling or phonons, as the bare bands' conductivity masses, averaged over each edge's carriers at 300 K", "program": "The DFT code and BoltzTraP2 26.3.1"}, "notes": ["A carrier's mass is the harmonic mean over directions.", "The distance to the next band is the least at one k-point, among the states within 0.1 eV of the edge.", "A density-of-states mass is that of one band with both spins which would hold as many carriers.", "The moments are held in their order, which a real crystal may have lost at 300 K. Another order, even of nearly the same energy, can halve or double a heavy mass.", "Coordinates of k are in the reciprocal axes of the conventional cell.", "The remaining notes are on the crystal's structure and ground state.", "r²SCAN+rVV10 can choose the wrong magnetic order, or give one to a crystal that really has none."], "caution": "Some of these results are doubtful; see the notes after them.", "structure": {"cell": {"a": 6.677, "b": 6.721, "c": 8.969, "alpha": 71.54, "beta": 89.46, "gamma": 86.32}, "sites": [["Rb", "2i", 0.2489, 0.2731, 0.435], ["La", "2i", 0.2217, 0.2292, 0.9512], ["V", "2i", 0.2563, 0.782, 0.8167], ["S", "2i", 0.006, 0.9875, 0.2282], ["S", "2i", 0.23, 0.596, 0.0656], ["S", "2i", 0.2549, 0.5889, 0.6628], ["S", "2i", 0.4983, 0.9982, 0.7916]], "relaxed_in": "r²SCAN+rVV10", "starting_structure": "a calculated one from the Alexandria database"}, "values": {"electron_mass_mₑ": 4.4, "electron_masses_by_direction_mₑ": {"at 17° from [110]": 2.6, "at 19° from [1−10]": 4.5, "at 10° from the normal to the ab plane": 13}, "electron_density_of_states_mass_mₑ": 3.7, "effective_density_of_conduction_states_at_300_K_per_cm3": 1.8e+20, "conduction_bottom_at": "near k = (0.32, 0.15, 0.43)", "distance_to_the_next_conduction_band_of_its_spin_eV": 0.01, "distance_to_the_conduction_bottom_of_the_other_spin_eV": 0.61, "hole_mass_mₑ": 5.0, "hole_masses_by_direction_mₑ": {"at 7° from b": 3.0, "at 3° from a": 4.7, "at 2° from the normal to the ab plane": 23}, "hole_density_of_states_mass_mₑ": 4.4, "effective_density_of_valence_states_at_300_K_per_cm3": 2.3e+20, "valence_top_at": "zone-boundary point k = (0.5, 0.5, 0.5)", "distance_to_the_next_valence_band_of_its_spin_eV": 0.0, "distance_to_the_valence_top_of_the_other_spin_eV": 1.59}, "ground_state": {"method": "r²SCAN+rVV10", "program": "dft", "energy_above_hull_meV_per_atom": 62, "magnetic_order": "ferromagnetic", "kind_of_order_is_decided_in_this_method": false}, "notes_on_the_results": {"notes": ["The gap of these bands, 0.25 eV, is well under HSE06's, 1.77, but HSE06 can overstate the gaps of such compounds, so either may be the nearer.", "The real crystal may be a metal, without these band edges.", "The remaining notes are on the crystal's structure and ground state.", "The crystal's relaxation began in space group P2_1/m with 14 atoms in the primitive cell, and didn't keep that symmetry.", "The magnetic order is undecided, since an order that lay near or below parallel spins in rougher runs has no final run on this structure.", "Calculated moments can open a gap as narrow as this crystal's in one that is really a metal, as r²SCAN's do in TaSe₂, though a real gap may also be wider."], "on_the_method": {"known_error": "We have no test on magnets or on bands as narrow as its electrons' and holes', whose masses depend strongly on the functional, and whose real carriers often hop as small polarons."}}, "run_times": {"this_property": ["r²SCAN+rVV10 single point with band energies, 6 runs (14 atoms, 120 k-points, spin-polarised): from 25 s (bands at 2 k-points) to 99 s (bands at 320 k-points) on 16 vCPUs, summing to 5.5 min.", "BoltzTraP2, band interpolation and Boltzmann transport (14 atoms, 5 bands, 477 irreducible k-points): 6 s on 4 vCPUs (Intel Xeon).", "Together these used 89 vCPU-minutes."]}}